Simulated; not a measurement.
{"subject": "4H-SiC with Al on 0.781% of the C sites (3.8×10²⁰ cm⁻³)", "series": ["Dopants on 0.781% of the C sites of 4H-SiC (3.8×10²⁰ cm⁻³)", "Al on C in 4H-SiC"], "host": {"name": "4H-SiC", "space_group": "P6_3mc", "conventional_vectors_ang": {"a": [1.539, -2.665, 0.0], "b": [-3.078, 0.0, 0.0], "c": [0.0, 0.0, -10.077]}, "about": "Its lattice was relaxed beforehand in our DFT code, with r²SCAN.", "conduction_edge_at": "M", "valence_edge_at": "Γ"}, "cell": {"about": "One neutral dopant in a periodic cell with the undoped lattice, so the dopants form an ordered array, all of them substitutional, with no pairs, clusters or compensating defects. It doesn't show whether so much can be dissolved, or how much of it would be active in a real sample. In particular, one neutral dopant can't form a negative DX centre by taking another's electron.", "formula": "Si128C127Al", "nearest_dopants_apart_ang": 12.3, "vectors_ang": [[12.311, 0.0, 0.0], [-6.156, 10.662, 0.0], [0.0, 0.0, 20.154]]}, "structure": {"method": "r²SCAN in VASP 6.6.1 (our patched build), on a k-mesh of 3×3×3, through Γ, with our own optimiser. PBEsol first relaxed 12 starts with no symmetry in a cell of 72 atoms: the dopant on each of the 2 distinct sites, and on the best one or two, with its neighbours moved out or in, with a bond broken in either of two ways, and shaken. r²SCAN then relaxed the lowest few there, each with the symmetry that it nearly had, and the best once more with no symmetry and a bond stretched. The lowest, and up to three others that might be lower at this concentration, were then relaxed in this cell. A form with less symmetry is taken only if it's lower by about 0.03 eV. In r²SCAN, a dopant whose valence differs from the replaced atom's began with a moment, and unless one is given lost it, or was lower without it. A hybrid's own relaxation, which wasn't run, might trap a carrier that this leaves free.", "site": "C 2a, beside 4 Si (quasi-cubic)", "point_group": "3m", "keeps_the_site's_symmetry": true, "dopant's_move_ang": 0.05, "bonds_ang": ["Si 2.175", "Si 2.211", "Si 2.211", "Si 2.211"], "moment_bohr_magnetons": 1.0, "the_replaced_atom's_bonds_ang": ["Si 1.886", "Si 1.886", "Si 1.886", "Si 1.889"], "atoms_near_the_dopant_ang": ["Al 0.000 0.000 0.000", "Si 0.000 0.000 -2.175", "Si -1.781 -1.028 0.812", "Si 1.781 -1.028 0.812", "Si 0.000 2.057 0.812", "C -1.580 2.721 0.048", "C 1.567 -2.729 0.048", "C 3.146 0.007 0.048", "C 1.580 2.721 0.048", "C -3.146 0.007 0.048", "C -1.567 -2.729 0.048", "C 0.000 -1.837 -2.563", "C -1.591 0.919 -2.563", "C 1.591 0.919 -2.563", "Si 0.000 0.000 3.195", "C -1.586 -0.916 2.668", "C 1.586 -0.916 2.668", "C 0.000 1.831 2.668", "Si -1.540 2.665 -1.853", "Si 1.538 -2.666 -1.853", "Si 3.078 0.001 -1.853", "Si 1.540 2.665 -1.853", "Si -3.078 0.001 -1.853", "Si -1.538 -2.666 -1.853", "Si -3.083 1.780 0.696", "Si 0.000 -3.560 0.696", "Si 3.083 1.780 0.696"], "other_forms": [{"energy_over_it_eV": 0.01, "site": "C 2b, beside 4 Si (hexagonal)", "point_group": "3m", "keeps_the_site's_symmetry": true, "dopant's_move_ang": 0.03, "bonds_ang": ["Si 2.197", "Si 2.209", "Si 2.209", "Si 2.209"], "moment_bohr_magnetons": 1.0}], "notes": ["Another site or form lies close, and the other methods might prefer it."]}, "lattice_strain": {"method": "r²SCAN in VASP 6.6.1 (our patched build): the doped cell's stress, less the undoped cell's and corrected for the plane waves' cutoff and the forces left on its atoms, over the host's stiffness. This is the strain that would free the cell, to first order, averaged over the dopant's orientations. It includes the free carriers' own effect. The bands below are at the undoped lattice, and the gap's further change is the undoped host's under this strain, in r²SCAN.", "known_error": "Against measured lattices, for 17 dopants in Si, Ge, diamond, GaAs, GaSb and two oxides, the median error in the strain over the dopants' density was 0.25 Å³, or 9%, with every sign right, which passed our check. In those oxides, Nb's in SrTiO₃ was 1% too large, and Sn's in In₂O₃ 37% too small. It has no layered host.", "mean_linear_strain_percent": 0.234, "by_axis_percent": {"across c": 0.202, "along c": 0.298}, "linear_strain_over_the_dopants'_density_ang3": 6.19, "gap's_further_change_eV": -0.009}, "bands": {"method": "Each method is a self-consistent run in VASP 6.6.1 (our patched build) on the structure above, with a Gaussian smearing of 0.08 eV and no spin–orbit coupling. Our own script unfolds its orbitals by projecting them on the host's Bloch states. A doped cell's band edge is where most of the weight of the host's edge state has gone, so the dopant's own states may lie in the gap beyond it. Where the dopant splits degenerate states, an edge or valley is the mean of those that fold onto one k-point of the cell. Changes are from the same cell with no dopant, and an edge's own shift is against the mean potential at the cores of the host's atoms beyond the dopant's neighbours. A share on an atom is that of the weight within all the atoms' spheres. Carriers count as free where over half of their orbital (or 35%, if that gives a whole number of them) lies on the host's few states nearest the edge, or nearly all on its nearest dozen, and the edge itself holds some. Two filled orbitals that share one such state evenly count as one. The plane waves reach 430 eV, with the PAW files Al_GW, C_GW and Si_GW. The array folds host states near the valence edge onto each other, and the dopant's self-consistent potential mixes them. The scattering potential is the root-mean-square matrix element between those that first become nearly level, about 0.06 eV from the edge and 0.31 Å⁻¹ apart, times the cell's volume. Where a second band is nearly level at the same wavevector, the mean includes the element with it too, which may be zero by symmetry. In the Born approximation the rate of scattering between them goes as its square. It isn't a mobility, and says nothing of scattering between other states. It's left out where the dopant mixes them strongly with further levels. Levels are from the doped cell's valence edge, and their ranges are over the k-points that were run. The dopant's own are the states with over a quarter of their weight on it, within the energies that were looked at.", "known_error": "Which of a dopant's carriers are bound, and its own levels, weren't checked against measurements, and one dopant in a cell can't be a mixture of charge states. Mo on 6.25% of In₂O₃'s In sites has no free electrons here in HSE06, though measured Mo-doped films have 2 to 5×10²⁰ cm⁻³. In our tests on F in ZnO and Al in Si, a cutoff of 620 eV with finer grids moved the meta-GGAs' change of gap, Fermi level and mass by at most 1%. For Al in 54 atoms of Si, a finer k-mesh moved HSE06's by 3%, 1% and under 1%. The array's shape matters. For 147 dopants in two shapes of cell, scaled to one concentration, r²SCAN's change of gap differed by a median of 0.012 eV (28% of it), and for one in ten by over 0.04 eV, or more than its own size.", "r²SCAN, a meta-GGA": {"k_mesh": "3×3×3, through Γ", "spin": "It was started with a moment, and the array's moments are all parallel. An edge's level is the two spins' mean.", "outcome": "It gives no free carriers to the host's bands. The Fermi level lies in a partly filled band of the dopant's own making.", "moment_bohr_magnetons": {"cell": 1.0, "in_the_dopant's_sphere": 0.13, "in_its_neighbours'": 0.2}, "undoped_gap_eV": 2.605, "gap_change_eV": 0.059, "conduction_edge": {"shift_eV": 0.017, "weight_kept_percent": 98, "on_the_dopant_percent": 0.6, "split_in_the_minority_spin_between": [{"shift_eV": -0.001, "weight_percent": 63}, {"shift_eV": 0.041, "weight_percent": 28}], "minority_spin_over_majority_eV": 0.007}, "valence_edge": {"shift_eV": -0.042, "weight_kept_percent": 87, "on_the_dopant_percent": 0.2, "minority_spin_over_majority_eV": 0.004}, "valence_band_at_the_level_that_one_hole_for_each_dopant_would_reach": {"slope_over_the_undoped_band's": 0.98, "at_each_pair_of_k_points": [0.98, 0.99], "with_only_the_seven_nearest_put_down_to_the_array": 0.98, "with_the_array's_own_slowing": 0.87, "weight_kept_percent": 84, "on_the_dopant_percent": 0.1, "on_the_replaced_atom_when_undoped_percent": 0.6}, "impurity_bands_in_the_gap": [{"spin": "majority", "mean_eV": 0.89, "range_eV": [0.66, 1.07], "filled_percent": 100, "on_the_dopant_percent": 20, "on_its_neighbours_percent": 29, "can_hold_electrons": 3}, {"spin": "minority", "mean_eV": 1.19, "range_eV": [0.96, 1.49], "filled_percent": 67, "on_the_dopant_percent": 20, "on_its_neighbours_percent": 31, "can_hold_electrons": 3}], "energies_looked_at_eV": [-1.2, 5.7]}, "TASK, a meta-GGA made for band gaps": {"k_mesh": "3×3×3, through Γ", "spin": "It was started with a moment, and the array's moments are all parallel. An edge's level is the two spins' mean.", "outcome": "It gives no free carriers to the host's bands. The Fermi level lies in a partly filled band of the dopant's own making.", "moment_bohr_magnetons": {"cell": 1.0, "in_the_dopant's_sphere": 0.14, "in_its_neighbours'": 0.2}, "undoped_gap_eV": 2.955, "gap_change_eV": 0.06, "conduction_edge": {"shift_eV": 0.017, "weight_kept_percent": 98, "on_the_dopant_percent": 0.7, "split_in_the_minority_spin_between": [{"shift_eV": 0.001, "weight_percent": 64}, {"shift_eV": 0.045, "weight_percent": 30}], "minority_spin_over_majority_eV": 0.009}, "valence_edge": {"shift_eV": -0.043, "weight_kept_percent": 87, "on_the_dopant_percent": 0.2, "minority_spin_over_majority_eV": 0.005}, "valence_band_at_the_level_that_one_hole_for_each_dopant_would_reach": {"slope_over_the_undoped_band's": 0.98, "at_each_pair_of_k_points": [0.98, 0.99], "with_only_the_seven_nearest_put_down_to_the_array": 0.98, "with_the_array's_own_slowing": 0.87, "weight_kept_percent": 85, "on_the_dopant_percent": 0.1, "on_the_replaced_atom_when_undoped_percent": 0.6}, "impurity_bands_in_the_gap": [{"spin": "majority", "mean_eV": 0.97, "range_eV": [0.74, 1.17], "filled_percent": 100, "on_the_dopant_percent": 20, "on_its_neighbours_percent": 29, "can_hold_electrons": 3}, {"spin": "minority", "mean_eV": 1.3, "range_eV": [1.07, 1.62], "filled_percent": 67, "on_the_dopant_percent": 20, "on_its_neighbours_percent": 31, "can_hold_electrons": 3}], "energies_looked_at_eV": [-1.2, 6.4]}, "LAK, a meta-GGA made for gaps and bonding": {"k_mesh": "3×3×3, through Γ", "spin": "It was started with a moment, and the array's moments are all parallel. An edge's level is the two spins' mean.", "outcome": "It gives no free carriers to the host's bands. The Fermi level lies in a partly filled band of the dopant's own making.", "moment_bohr_magnetons": {"cell": 1.0, "in_the_dopant's_sphere": 0.14, "in_its_neighbours'": 0.2}, "undoped_gap_eV": 3.008, "gap_change_eV": 0.053, "conduction_edge": {"shift_eV": 0.011, "weight_kept_percent": 98, "on_the_dopant_percent": 0.6, "split_in_the_minority_spin_between": [{"shift_eV": 0.004, "weight_percent": 88}, {"shift_eV": 0.096, "weight_percent": 7}], "minority_spin_over_majority_eV": 0.008}, "valence_edge": {"shift_eV": -0.043, "weight_kept_percent": 87, "on_the_dopant_percent": 0.2, "minority_spin_over_majority_eV": 0.005}, "valence_band_at_the_level_that_one_hole_for_each_dopant_would_reach": {"slope_over_the_undoped_band's": 0.98, "at_each_pair_of_k_points": [0.98, 0.99], "with_only_the_seven_nearest_put_down_to_the_array": 0.98, "with_the_array's_own_slowing": 0.87, "weight_kept_percent": 85, "on_the_dopant_percent": 0.1, "on_the_replaced_atom_when_undoped_percent": 0.6}, "impurity_bands_in_the_gap": [{"spin": "majority", "mean_eV": 0.95, "range_eV": [0.72, 1.12], "filled_percent": 100, "on_the_dopant_percent": 21, "on_its_neighbours_percent": 30, "can_hold_electrons": 3}, {"spin": "minority", "mean_eV": 1.27, "range_eV": [1.04, 1.57], "filled_percent": 67, "on_the_dopant_percent": 21, "on_its_neighbours_percent": 32, "can_hold_electrons": 3}], "energies_looked_at_eV": [-1.2, 6.1]}, "no_result": {"HSE06": "It wasn't run in this cell."}}, "run_times": ["PBEsol relaxation of a doped cell in VASP, 12 runs (72 atoms): 144 to 436 s each on 8 vCPUs (AMD EPYC, Intel Xeon).", "r²SCAN relaxation of a doped cell in VASP, 6 runs (72 to 256 atoms): 792 to 19,255 s each on 32 vCPUs (AMD EPYC, Intel Xeon).", "r²SCAN bands of the doped cell in VASP (256 atoms): 6,320 s on 32 vCPUs (AMD EPYC).", "r²SCAN bands of the undoped cell in VASP (256 atoms): 3,751 s on 32 vCPUs (AMD EPYC).", "TASK bands of the doped cell in VASP (256 atoms): 6,521 s on 32 vCPUs (AMD EPYC).", "TASK bands of the undoped cell in VASP (256 atoms): 2,462 s on 32 vCPUs (AMD EPYC).", "LAK bands of the doped cell in VASP (256 atoms): 6,869 s on 32 vCPUs (AMD EPYC).", "LAK bands of the undoped cell in VASP (256 atoms): 3,031 s on 32 vCPUs (AMD EPYC).", "r²SCAN stress of the doped cell in VASP (256 atoms): 7,667 s on 32 vCPUs (AMD EPYC).", "r²SCAN stress of the undoped cell in VASP (256 atoms): 3,316 s on 32 vCPUs (AMD EPYC)."]}